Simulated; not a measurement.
{"material": "amorphous SiO₂/largely crystalline HfO₂ with an oxide layer of 75% Pm and 25% Lu", "family": "dipole layers between amorphous silica and largely crystalline hafnia", "design": {"dopant": "Pm", "codopant": "Lu", "share": 25}, "added_cations_1e14_per_cm2": {"Lu": 1.81, "Pm": 5.44}, "method": "Learned potentials made this structure. NEP89 quenched the two films, and PET-MAD relaxed them, and then, with every mass set to 25 u, melted the middle of the stack at 5000 K, held it at 3200 K for 4.5 ps, cooled it to 1400 K in 9 ps and then to 100 K, and relaxed it. r²SCAN in our DFT code at 500 eV (PAW, Γ point, dipole correction) then relaxed it for up to 12 steps, towards 0.12 eV/Å. Atoms tagged 0 stayed where the potentials put them, and those tagged 2 moved as one body. The undoped stacks' and crystalline oxides' values were calculated beforehand in our DFT code, with the same PAW files. A threshold shift is the vacuum step of a blank, which is the same stack with a layer of HfO₂, less this stack's. The learned potential is poor for open 4f shells, so it melted La in place of Pm, and only the DFT relaxation tells the two apart. There Pm is trivalent, with its 4f electrons held in the core, so their levels are left out of the gap.", "check_against_measurements": "This method missed its check: for six elements, differences between mean shifts were 0.32 V off, where 0.25 was allowed and predicting no change gives 0.44. That supports a large change's direction, and not its size. The other quantities are unchecked. No measured shift was compared for Lu. No measured shift was compared for Pm.", "limits": "There is no silicon channel, gate metal or fixed charge, and the layer was put at the interface by hand. The potentials have no explicit long-range electrostatics. PET-MAD's energies favour large dipoles more than r²SCAN's do, so it probably exaggerates differences between layers. The slab's free faces can set its gap. The melt's height is fixed by an assumed volume for each oxide, which the added thickness mostly repeats.", "note": "This is one small glass. Its step scatters from glass to glass by 0.6 to 1.2 V, depending on the layer, so only the mean of many is a prediction. A state's shares are as our DFT code divides it among the atoms, and another division would give other shares.", "caution": "Some of these results are doubtful; see the notes after them.", "zero_of_the_shifts": "The blank only adds HfO₂ to HfO₂, which should shift nothing, yet its vacuum step lies 0.26 ± 0.05 V from that of the stack with no layer, for an unknown cause. So the zero of these shifts is unsure by about that much, and those from the blank were mostly more negative than the measured ones.", "threshold_shift_of_all_cells_V": {"mean": -0.465, "standard_error": 0.071, "cells": 128, "mean_from_the_stack_with_no_layer": -0.201}, "r2SCAN": {"vacuum_step_hafnia_less_silica_eV": -1.321, "slab_gap_eV": 3.913, "highest_filled_state_shares": {"Si": 0.01, "O": 0.95, "Hf": 0.01, "Pm": 0.02, "Lu": 0.01}, "lowest_empty_state_shares": {"Si": 0.0, "O": 0.4, "Hf": 0.49, "Pm": 0.01, "Lu": 0.1}, "threshold_shift_V": -0.701, "largest_force_left_eV_per_angstrom": 0.107, "dopants": {"Lu": {"effective_coordination_number": 6.38, "oxygen_bond_angstrom": 2.273, "share_of_its_oxygens_on_Si": 0.29, "share_of_its_oxygens_on_Hf": 0.79}, "Pm": {"effective_coordination_number": 6.25, "oxygen_bond_angstrom": 2.429, "share_of_its_oxygens_on_Si": 0.59, "share_of_its_oxygens_on_Hf": 0.45}}, "Si_O_Si_bridges": 41, "oxygens_on_one_Si": 14, "O_O_bonds": 0}, "structure_from_the_learned_potentials": {"cell_angstrom": [10.5, 10.5, 30.0], "elements": "Si O Si O Si O Si Si O O O Si O Si O O O Si O O O O Si O Si O O O O Si O O O O O O Si Si Si Si Si O O O O O Si O O O O O O O O O Si O O O Si Si O O O Si O Si O O Si Si O O Hf Hf O O Hf O Hf O O O O Hf Hf O Hf O Hf O O Hf O O O O O Hf O Hf O O O O Hf O O O O Hf O O Hf O O Hf Hf O O Hf O Hf Hf O Hf O O O Hf O O O Hf O O O O O O Hf Hf O Pm Pm Pm O O O O O O O O O O O O Lu Pm Pm Lu Pm", "tags": "01010000111111011111110110011001001011101000011110000010000101001101001012122112212112211222111221112121111122121111221112221212122122122212122211111111111111111111", "positions_angstrom": [[3.743, 9.258, 7.594], [6.32, 4.654, 9.844], [0.996, 9.025, 6.752], [10.272, 0.585, 12.268], [5.669, 6.847, 7.76], [3.729, 0.395, 7.807], [1.188, 6.043, 6.433], [9.689, 3.949, 6.201], [8.432, 2.317, 13.177], [4.775, 9.42, 14.058], [3.303, 1.193, 15.869], [8.728, 1.073, 9.639], [1.685, 7.09, 10.325], [1.932, 5.493, 10.64], [6.398, 7.084, 9.185], [7.971, 9.597, 12.964], [5.041, 3.606, 14.655], [8.055, 5.731, 12.728], [0.597, 4.681, 10.121], [8.998, 2.333, 10.62], [6.332, 5.377, 16.229], [4.968, 3.157, 11.527], [3.985, 4.706, 6.554], [8.815, 4.541, 11.934], [1.076, 10.066, 12.176], [5.349, 4.508, 5.628], [6.988, 3.467, 7.462], [0.338, 3.11, 12.57], [10.498, 8.771, 12.362], [10.188, 5.199, 8.867], [9.614, 4.097, 7.829], [6.162, 0.248, 16.996], [8.946, 6.193, 9.152], [3.477, 3.138, 6.793], [1.798, 5.362, 12.292], [4.702, 2.614, 8.874], [6.414, 4.292, 15.066], [9.184, 9.836, 12.019], [4.903, 3.765, 10.058], [4.295, 1.884, 7.49], [7.794, 1.822, 14.535], [2.595, 9.152, 6.444], [4.532, 5.652, 7.804], [8.241, 4.316, 5.496], [0.747, 9.041, 8.363], [3.443, 4.853, 10.281], [1.411, 4.037, 13.326], [8.777, 10.15, 10.448], [3.706, 6.927, 14.163], [8.18, 1.117, 6.458], [0.695, 7.567, 6.086], [9.844, 1.242, 8.467], [0.072, 10.287, 6.264], [0.232, 5.026, 5.615], [1.704, 9.762, 10.718], [2.716, 5.594, 6.029], [6.854, 4.629, 6.311], [5.634, 1.477, 6.677], [7.288, 1.22, 8.869], [2.791, 3.247, 13.37], [9.772, 1.103, 6.816], [9.321, 3.009, 12.044], [5.046, 8.304, 7.257], [3.22, 8.6, 8.987], [7.356, 6.478, 11.447], [7.347, 5.994, 9.897], [6.85, 6.189, 6.82], [1.746, 8.576, 9.612], [0.929, 5.877, 8.044], [10.278, 2.436, 6.017], [3.895, 8.358, 14.895], [7.044, 1.832, 7.372], [7.062, 4.304, 20.391], [3.095, 3.055, 22.491], [5.543, 3.016, 19.95], [1.846, 6.547, 24.078], [5.949, 4.801, 24.501], [6.731, 6.562, 19.075], [3.334, 9.98, 20.385], [0.699, 4.798, 24.504], [1.846, 3.049, 24.077], [3.897, 10.059, 18.439], [8.344, 3.048, 22.492], [7.287, 1.689, 19.838], [7.53, 3.156, 15.504], [9.758, 8.297, 22.973], [7.096, 3.05, 24.078], [3.534, 2.707, 18.846], [2.391, 3.231, 20.34], [0.702, 8.298, 24.498], [4.508, 8.301, 22.973], [5.623, 10.051, 22.688], [4.575, 1.335, 20.854], [7.882, 5.68, 17.424], [9.845, 8.855, 15.697], [0.701, 1.3, 24.5], [8.343, 6.552, 22.491], [9.583, 1.214, 20.791], [0.993, 4.692, 14.725], [5.843, 8.172, 18.171], [3.142, 4.803, 24.45], [8.241, 6.448, 20.412], [0.372, 6.546, 22.688], [4.123, 7.029, 18.562], [7.639, 7.928, 17.11], [4.402, 8.29, 20.952], [8.056, 10.179, 20.369], [0.948, 7.093, 17.173], [0.374, 3.05, 22.687], [3.093, 10.049, 22.49], [9.033, 10.352, 18.558], [9.759, 4.797, 22.974], [4.247, 4.559, 20.792], [8.64, 3.795, 18.234], [0.344, 0.955, 18.963], [1.948, 5.125, 19.677], [8.393, 1.303, 24.449], [1.845, 10.048, 24.075], [9.836, 8.327, 17.579], [1.92, 0.954, 20.207], [9.364, 6.55, 18.741], [9.759, 1.3, 22.974], [5.951, 1.299, 24.503], [7.095, 6.55, 24.076], [8.783, 3.182, 20.277], [3.143, 8.3, 24.448], [3.208, 6.628, 20.265], [3.143, 1.301, 24.443], [6.488, 9.374, 19.58], [8.39, 4.801, 24.446], [4.508, 4.801, 22.974], [9.554, 4.943, 20.913], [8.394, 8.3, 24.45], [8.343, 10.051, 22.492], [4.439, 1.249, 17.437], [5.622, 3.05, 22.689], [3.094, 6.55, 22.491], [5.952, 8.302, 24.5], [9.393, 5.725, 16.247], [0.37, 10.048, 22.688], [9.001, 8.341, 20.757], [4.511, 1.3, 22.972], [7.097, 10.05, 24.079], [5.622, 6.552, 22.686], [4.207, 1.336, 13.624], [7.049, 9.318, 15.013], [0.433, 7.016, 14.583], [0.436, 3.014, 19.586], [2.137, 8.337, 19.844], [8.681, 0.908, 15.532], [2.383, 8.804, 15.415], [8.924, 6.693, 13.604], [0.909, 9.788, 17.784], [6.835, 5.068, 13.64], [2.093, 0.037, 13.287], [4.742, 8.254, 16.346], [5.84, 2.717, 17.958], [6.416, 1.077, 14.268], [0.384, 1.931, 17.232], [2.629, 8.355, 17.57], [4.329, 5.057, 12.958], [0.862, 0.386, 15.533], [7.687, 1.67, 17.5], [0.476, 4.602, 17.606]]}, "structure_after_r2SCAN": {"cell_angstrom": [10.5, 10.5, 30.0], "elements": "Si O Si O Si O Si Si O O O Si O Si O O O Si O O O O Si O Si O O O O Si O O O O O O Si Si Si Si Si O O O O O Si O O O O O O O O O Si O O O Si Si O O O Si O Si O O Si Si O O Hf Hf O O Hf O Hf O O O O Hf Hf O Hf O Hf O O Hf O O O O O Hf O Hf O O O O Hf O O O O Hf O O Hf O O Hf Hf O O Hf O Hf Hf O Hf O O O Hf O O O Hf O O O O O O Hf Hf O Pm Pm Pm O O O O O O O O O O O O Lu Pm Pm Lu Pm", "tags": "01010000111111011111110110011001001011101000011110000010000101001101001012122112212112211222111221112121111122121111221112221212122122122212122211111111111111111111", "positions_angstrom": [[3.743, 9.258, 7.594], [6.321, 4.649, 9.846], [0.996, 9.025, 6.752], [10.284, 0.615, 12.27], [5.669, 6.847, 7.76], [3.729, 0.395, 7.807], [1.188, 6.043, 6.433], [9.689, 3.949, 6.201], [8.384, 2.328, 13.012], [4.799, 9.522, 13.865], [3.358, 1.15, 15.728], [8.734, 1.085, 9.636], [1.694, 7.102, 10.328], [1.947, 5.509, 10.654], [6.398, 7.084, 9.185], [8.01, 9.564, 12.954], [5.038, 3.584, 14.589], [8.045, 5.746, 12.661], [0.618, 4.694, 10.12], [9.076, 2.378, 10.544], [6.373, 5.376, 16.12], [4.963, 3.108, 11.518], [3.985, 4.706, 6.554], [8.793, 4.577, 11.814], [1.103, 10.124, 12.149], [5.349, 4.508, 5.628], [6.988, 3.467, 7.462], [0.312, 3.194, 12.61], [10.563, 8.806, 12.366], [10.188, 5.199, 8.867], [9.614, 4.097, 7.829], [6.276, 0.274, 16.834], [8.946, 6.193, 9.152], [3.477, 3.138, 6.793], [1.835, 5.394, 12.311], [4.702, 2.614, 8.874], [6.417, 4.287, 14.962], [9.217, 9.842, 12.023], [4.914, 3.751, 10.065], [4.295, 1.884, 7.49], [7.792, 1.819, 14.378], [2.595, 9.152, 6.444], [4.532, 5.652, 7.804], [8.241, 4.316, 5.496], [0.747, 9.041, 8.363], [3.464, 4.859, 10.315], [1.431, 4.08, 13.348], [8.797, 10.175, 10.455], [3.989, 6.938, 13.9], [8.18, 1.117, 6.458], [0.695, 7.567, 6.086], [9.844, 1.242, 8.467], [0.072, 10.287, 6.264], [0.232, 5.026, 5.615], [1.713, 9.801, 10.686], [2.716, 5.594, 6.029], [6.854, 4.629, 6.311], [5.634, 1.477, 6.677], [7.288, 1.22, 8.869], [2.79, 3.256, 13.348], [9.772, 1.103, 6.816], [9.338, 3.067, 11.972], [5.046, 8.304, 7.257], [3.22, 8.6, 8.987], [7.336, 6.527, 11.418], [7.346, 5.992, 9.893], [6.85, 6.189, 6.82], [1.747, 8.585, 9.614], [0.929, 5.877, 8.044], [10.278, 2.436, 6.017], [4.004, 8.359, 14.649], [7.044, 1.832, 7.372], [7.195, 4.347, 20.166], [3.206, 3.078, 22.272], [5.686, 3.034, 19.747], [1.957, 6.57, 23.858], [6.06, 4.825, 24.282], [6.837, 6.634, 18.88], [3.429, 9.98, 20.168], [0.81, 4.821, 24.284], [1.958, 3.073, 23.858], [4.045, 10.033, 18.237], [8.455, 3.072, 22.272], [7.435, 1.728, 19.638], [7.558, 3.156, 15.358], [9.869, 8.32, 22.754], [7.207, 3.073, 23.858], [3.643, 2.695, 18.611], [2.516, 3.249, 20.09], [0.813, 8.321, 24.278], [4.62, 8.325, 22.754], [5.734, 10.074, 22.468], [4.687, 1.362, 20.636], [7.956, 5.72, 17.246], [10.008, 8.906, 15.547], [0.812, 1.323, 24.281], [8.454, 6.576, 22.271], [9.726, 1.241, 20.57], [1.073, 4.75, 14.759], [5.937, 8.244, 17.986], [3.253, 4.826, 24.23], [8.35, 6.477, 20.206], [0.483, 6.569, 22.468], [4.224, 7.058, 18.336], [7.716, 8.014, 16.91], [4.519, 8.303, 20.728], [8.194, 10.207, 20.163], [1.038, 7.091, 17.002], [0.485, 3.073, 22.468], [3.204, 10.072, 22.27], [9.175, 10.336, 18.354], [9.87, 4.821, 22.755], [4.348, 4.579, 20.57], [8.774, 3.854, 18.019], [0.469, 0.979, 18.728], [2.074, 5.142, 19.373], [8.504, 1.326, 24.23], [1.956, 10.071, 23.855], [9.916, 8.367, 17.406], [2.044, 0.98, 19.972], [9.462, 6.573, 18.545], [9.87, 1.323, 22.754], [6.062, 1.323, 24.283], [7.206, 6.574, 23.857], [8.936, 3.221, 20.059], [3.254, 8.323, 24.228], [3.31, 6.638, 20.029], [3.254, 1.325, 24.223], [6.612, 9.432, 19.402], [8.501, 4.824, 24.226], [4.62, 4.824, 22.755], [9.681, 4.977, 20.698], [8.505, 8.324, 24.23], [8.454, 10.074, 22.273], [4.535, 1.257, 17.262], [5.734, 3.073, 22.47], [3.205, 6.573, 22.271], [6.063, 8.326, 24.281], [9.455, 5.845, 16.07], [0.481, 10.072, 22.468], [9.137, 8.369, 20.551], [4.622, 1.323, 22.752], [7.208, 10.073, 23.859], [5.733, 6.575, 22.467], [4.21, 1.381, 13.558], [6.964, 9.436, 14.91], [0.42, 7.025, 14.52], [0.559, 3.052, 19.337], [2.239, 8.344, 19.643], [8.693, 0.889, 15.344], [2.459, 8.692, 15.163], [8.976, 6.659, 13.513], [1.071, 9.808, 17.587], [6.801, 5.059, 13.529], [2.134, 0.147, 13.228], [4.87, 8.308, 16.105], [5.965, 2.731, 17.771], [6.394, 1.108, 14.127], [0.434, 1.922, 16.991], [2.735, 8.342, 17.329], [4.321, 4.964, 12.902], [0.961, 0.32, 15.405], [7.824, 1.708, 17.301], [0.531, 4.694, 17.43]]}, "notes_on_the_results": {"known_limit": "Where our DFT code holds a lanthanide's 4f shell in the core, it uses pslibrary's PAW files with an added f projector. That projector was set by agreement with VASP, so a repeat in VASP isn't wholly independent. "}, "run_times": ["melt and quench of 2 cells with the learned potential PET-MAD, 64 runs (164 atoms): 3,929 to 6,379 s each on 4 vCPUs (AMD EPYC).", "r²SCAN relaxation in our DFT code, 128 runs (164 atoms): 197 to 1,053 s each on 16 vCPUs (AMD EPYC, Intel Xeon).", "HSE06 single point in our DFT code, 4 runs (164 atoms): 778 to 956 s each on 16 vCPUs (AMD EPYC, Intel Xeon)."]}